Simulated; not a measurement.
{"material": "amorphous SiO₂/largely crystalline HfO₂ with an oxide layer of 75% Ce and 25% Dy", "family": "dipole layers between amorphous silica and largely crystalline hafnia", "design": {"dopant": "Ce", "codopant": "Dy", "share": 25}, "added_cations_1e14_per_cm2": {"Ce": 5.44, "Dy": 1.81}, "method": "Learned potentials made this structure. NEP89 quenched the two films, and PET-MAD relaxed them, and then, with every mass set to 25 u, melted the middle of the stack at 5000 K, held it at 3200 K for 4.5 ps, cooled it to 1400 K in 9 ps and then to 100 K, and relaxed it. r²SCAN in our DFT code at 500 eV (PAW, Γ point, dipole correction) then relaxed it for up to 12 steps, towards 0.12 eV/Å. Atoms tagged 0 stayed where the potentials put them, and those tagged 2 moved as one body. The undoped stacks' and crystalline oxides' values were calculated beforehand in our DFT code, with the same PAW files. A threshold shift is the vacuum step of a blank, which is the same stack with a layer of HfO₂, less this stack's. The learned potential is poor for open 4f shells, so it melted Y in place of Dy, and only the DFT relaxation tells the two apart. There Dy is trivalent, with its 4f electrons held in the core, so their levels are left out of the gap.", "check_against_measurements": "This method missed its check: for six elements, differences between mean shifts were 0.32 V off, where 0.25 was allowed and predicting no change gives 0.44. That supports a large change's direction, and not its size. The other quantities are unchecked. No measured shift was compared for Ce. Measured with Dy alone, in other stacks: about −0.25 V from a 1 nm cap, of which an unknown share reached the interface (Van Elshocht et al., Journal of Vacuum Science and Technology B 27, 209, 2009).", "limits": "There is no silicon channel, gate metal or fixed charge, and the layer was put at the interface by hand. The potentials have no explicit long-range electrostatics. PET-MAD's energies favour large dipoles more than r²SCAN's do, so it probably exaggerates differences between layers. The slab's free faces can set its gap. The melt's height is fixed by an assumed volume for each oxide, which the added thickness mostly repeats.", "note": "This is one small glass. Its step scatters from glass to glass by 0.6 to 1.2 V, depending on the layer, so only the mean of many is a prediction. A state's shares are as our DFT code divides it among the atoms, and another division would give other shares.", "caution": "Some of these results are doubtful; see the notes after them.", "zero_of_the_shifts": "The blank only adds HfO₂ to HfO₂, which should shift nothing, yet its vacuum step lies 0.26 ± 0.05 V from that of the stack with no layer, for an unknown cause. So the zero of these shifts is unsure by about that much, and those from the blank were mostly more negative than the measured ones.", "threshold_shift_of_all_cells_V": {"mean": -0.391, "standard_error": 0.057, "cells": 126, "mean_from_the_stack_with_no_layer": -0.13}, "r2SCAN": {"vacuum_step_hafnia_less_silica_eV": -1.442, "slab_gap_eV": 1.666, "highest_filled_state_shares": {"Si": 0.0, "O": 0.8, "Hf": 0.01, "Ce": 0.18, "Dy": 0.01}, "lowest_empty_state_shares": {"Si": 0.0, "O": 0.05, "Hf": 0.0, "Ce": 0.95, "Dy": 0.0}, "threshold_shift_V": -0.031, "largest_force_left_eV_per_angstrom": 0.076, "dopants": {"Ce": {"effective_coordination_number": 4.56, "oxygen_bond_angstrom": 2.194, "share_of_its_oxygens_on_Si": 0.57, "share_of_its_oxygens_on_Hf": 0.22}, "Dy": {"effective_coordination_number": 5.53, "oxygen_bond_angstrom": 2.264, "share_of_its_oxygens_on_Si": 0.6, "share_of_its_oxygens_on_Hf": 0.4}}, "Si_O_Si_bridges": 38, "oxygens_on_one_Si": 20, "O_O_bonds": 0}, "structure_from_the_learned_potentials": {"cell_angstrom": [10.5, 10.5, 30.0], "elements": "Si Si O O O O O Si O O Si O O O Si O O O Si O O Si Si O O O O Si O O O O Si O Si O Si O Si O O O O O Si O Si Si Si O O Si Si O O O O O O Si O O O O O Si O Si Si O Si O O O O Hf O Hf Hf Hf O O O O O O Hf Hf Hf O O O Hf Hf Hf O O O O O Hf O O O O Hf Hf O O Hf O Hf O O O Hf Hf O O O Hf Hf O O Hf O Hf Hf O Hf O Hf O O O O O O O O O O O O O O Ce O O O O O Ce Dy O O O Ce O Ce Dy Ce O O O Ce O", "tags": "00011101010000001100100100011011000111101101111110000000010110110001011022212212211211211212211211212222111122221212121212111122212211111111222211111111111111111111111", "positions_angstrom": [[7.484, 8.54, 6.434], [7.099, 0.85, 6.422], [1.597, 6.34, 6.091], [6.167, 8.643, 11.829], [3.341, 1.882, 13.08], [3.626, 7.654, 15.1], [4.735, 9.194, 9.1], [1.325, 7.865, 11.255], [6.748, 2.186, 5.556], [0.426, 0.233, 11.759], [2.865, 2.581, 6.559], [6.34, 3.605, 7.666], [8.898, 7.745, 6.48], [1.711, 3.65, 6.122], [1.023, 4.974, 6.733], [5.766, 0.5, 7.322], [4.046, 5.732, 17.226], [1.874, 8.001, 12.771], [5.43, 6.338, 6.197], [4.28, 2.982, 5.918], [5.88, 0.817, 12.079], [6.027, 9.98, 8.572], [9.657, 0.68, 8.252], [9.657, 2.679, 11.601], [5.428, 6.012, 7.812], [2.886, 7.628, 8.048], [1.308, 4.886, 8.335], [7.046, 3.012, 15.17], [1.341, 6.368, 10.633], [9.919, 5.189, 6.541], [6.719, 0.096, 9.867], [2.282, 5.409, 13.863], [6.574, 5.019, 8.449], [10.076, 2.051, 9.047], [5.82, 3.424, 6.125], [4.009, 3.961, 10.233], [6.738, 10.055, 11.409], [3.776, 9.954, 12.551], [0.213, 4.224, 17.28], [6.456, 7.503, 5.767], [1.611, 2.92, 10.425], [10.018, 4.594, 10.011], [7.07, 8.876, 7.982], [4.729, 5.969, 11.844], [4.21, 0.96, 12.075], [6.436, 4.925, 10.026], [5.216, 4.629, 11.094], [4.557, 0.078, 17.084], [9.777, 9.905, 11.044], [3.097, 2.569, 8.158], [2.08, 8.963, 5.962], [1.762, 10.338, 6.792], [2.645, 7.499, 6.443], [8.332, 1.097, 7.442], [2.472, 10.2, 8.236], [7.482, 9.965, 5.622], [10.321, 6.966, 8.492], [2.425, 8.706, 10.381], [4.007, 6.961, 5.754], [0.487, 5.758, 9.421], [4.892, 1.418, 16.308], [2.395, 1.121, 6.038], [9.519, 10.097, 9.439], [3.781, 1.373, 10.525], [0.201, 0.15, 7.122], [9.241, 6.435, 7.37], [7.943, 5.784, 8.062], [10.494, 3.031, 10.264], [3.154, 8.936, 8.97], [10.492, 2.588, 17.202], [3.102, 2.689, 9.8], [5.884, 4.93, 5.469], [5.631, 4.218, 22.514], [5.633, 7.719, 22.508], [8.158, 0.725, 22.708], [0.202, 7.619, 20.273], [8.156, 7.723, 22.705], [4.374, 0.718, 24.091], [5.738, 0.612, 20.353], [9.624, 4.221, 24.103], [2.904, 7.715, 22.698], [9.625, 9.578, 20.424], [4.184, 7.816, 18.656], [0.384, 0.731, 22.51], [1.229, 4.618, 18.552], [1.567, 5.892, 20.819], [4.376, 4.216, 24.097], [8.654, 2.083, 18.118], [5.137, 7.384, 16.491], [5.664, 2.47, 24.471], [9.217, 4.655, 17.825], [0.38, 4.219, 22.52], [9.624, 7.722, 24.092], [7.972, 6.015, 18.873], [0.337, 4.199, 20.4], [3.225, 2.464, 24.526], [4.297, 6.098, 20.541], [4.518, 0.519, 18.719], [0.416, 9.473, 24.454], [0.662, 4.929, 15.917], [1.793, 9.469, 22.987], [0.382, 7.717, 22.51], [2.908, 0.722, 22.701], [3.226, 9.466, 24.512], [9.53, 5.781, 20.332], [8.24, 9.406, 19.031], [5.534, 4.359, 20.409], [6.843, 6.016, 20.805], [8.475, 5.977, 24.525], [9.628, 0.723, 24.095], [5.635, 0.729, 22.512], [1.788, 2.469, 23.0], [2.846, 3.202, 16.377], [5.664, 9.47, 24.459], [5.548, 9.332, 16.773], [7.04, 5.971, 22.997], [0.382, 0.798, 20.408], [8.156, 4.222, 22.717], [1.159, 1.563, 14.769], [3.226, 5.972, 24.523], [2.89, 9.443, 19.19], [7.043, 9.473, 22.995], [1.479, 2.501, 20.922], [9.37, 7.692, 18.684], [5.46, 7.78, 20.379], [6.298, 2.489, 20.872], [4.373, 7.716, 24.087], [1.788, 5.966, 22.999], [8.477, 9.472, 24.523], [3.014, 5.963, 18.988], [0.415, 5.973, 24.471], [7.04, 2.473, 23.002], [1.596, 9.438, 20.87], [6.652, 4.393, 18.775], [4.332, 9.483, 20.663], [3.93, 3.963, 19.258], [7.12, 1.696, 14.236], [1.689, 7.683, 18.9], [6.91, 9.491, 20.837], [9.386, 0.214, 17.781], [8.476, 2.471, 24.531], [5.664, 5.97, 24.463], [0.416, 2.468, 24.474], [2.905, 4.218, 22.714], [9.673, 7.02, 14.524], [5.935, 3.59, 12.102], [1.359, 7.116, 14.901], [3.019, 9.995, 17.057], [7.457, 2.642, 16.679], [8.324, 10.283, 11.799], [5.716, 3.942, 15.306], [10.265, 8.345, 11.169], [7.967, 6.121, 15.004], [1.741, 10.436, 13.391], [6.87, 7.84, 18.945], [7.048, 6.425, 16.897], [7.256, 0.771, 18.991], [7.718, 2.491, 12.405], [1.033, 9.235, 15.18], [4.752, 3.443, 17.189], [0.95, 0.469, 16.674], [2.152, 3.436, 14.449], [9.617, 2.461, 19.915], [6.084, 7.202, 14.596], [1.509, 0.47, 18.851], [4.532, 7.731, 13.01], [8.1, 3.977, 14.314]]}, "structure_after_r2SCAN": {"cell_angstrom": [10.5, 10.5, 30.0], "elements": "Si Si O O O O O Si O O Si O O O Si O O O Si O O Si Si O O O O Si O O O O Si O Si O Si O Si O O O O O Si O Si Si Si O O Si Si O O O O O O Si O O O O O Si O Si Si O Si O O O O Hf O Hf Hf Hf O O O O O O Hf Hf Hf O O O Hf Hf Hf O O O O O Hf O O O O Hf Hf O O Hf O Hf O O O Hf Hf O O O Hf Hf O O Hf O Hf Hf O Hf O Hf O O O O O O O O O O O O O O Ce O O O O O Ce Dy O O O Ce O Ce Dy Ce O O O Ce O", "tags": "00011101010000001100100100011011000111101101111110000000010110110001011022212212211211211212211211212222111122221212121212111122212211111111222211111111111111111111111", "positions_angstrom": [[7.484, 8.54, 6.434], [7.099, 0.85, 6.422], [1.597, 6.34, 6.091], [6.211, 8.736, 11.853], [3.371, 1.977, 13.026], [3.777, 7.898, 15.091], [4.735, 9.194, 9.1], [1.318, 7.901, 11.273], [6.748, 2.186, 5.556], [0.462, 0.285, 11.731], [2.865, 2.581, 6.559], [6.34, 3.605, 7.666], [8.898, 7.745, 6.48], [1.711, 3.65, 6.122], [1.023, 4.974, 6.733], [5.766, 0.5, 7.322], [4.238, 5.984, 17.162], [1.872, 8.089, 12.786], [5.43, 6.338, 6.197], [4.28, 2.982, 5.918], [5.906, 0.909, 12.066], [6.027, 9.98, 8.572], [9.657, 0.68, 8.252], [9.677, 2.695, 11.585], [5.428, 6.012, 7.812], [2.886, 7.628, 8.048], [1.308, 4.886, 8.335], [7.413, 3.177, 15.122], [1.305, 6.392, 10.665], [9.919, 5.189, 6.541], [6.719, 0.133, 9.853], [2.424, 5.614, 13.886], [6.574, 5.019, 8.449], [10.076, 2.051, 9.047], [5.82, 3.424, 6.125], [3.995, 4.022, 10.215], [6.767, 10.144, 11.408], [3.798, 10.033, 12.521], [0.496, 4.403, 17.317], [6.456, 7.503, 5.767], [1.625, 2.946, 10.411], [10.018, 4.598, 9.999], [7.07, 8.876, 7.982], [4.732, 6.094, 11.739], [4.234, 1.036, 12.044], [6.46, 4.893, 10.03], [5.194, 4.704, 11.076], [4.859, 0.321, 17.028], [9.795, 9.958, 11.045], [3.097, 2.569, 8.158], [2.08, 8.963, 5.962], [1.762, 10.338, 6.792], [2.645, 7.499, 6.443], [8.332, 1.097, 7.442], [2.472, 10.2, 8.236], [7.482, 9.965, 5.622], [10.321, 6.966, 8.492], [2.423, 8.71, 10.384], [4.007, 6.961, 5.754], [0.491, 5.768, 9.423], [5.21, 1.707, 16.329], [2.395, 1.121, 6.038], [9.521, 10.102, 9.442], [3.821, 1.422, 10.491], [0.201, 0.15, 7.122], [9.241, 6.435, 7.37], [7.943, 5.784, 8.062], [10.511, 3.04, 10.244], [3.154, 8.936, 8.97], [10.863, 2.772, 17.244], [3.116, 2.728, 9.783], [5.884, 4.93, 5.469], [5.964, 4.449, 22.478], [5.966, 7.95, 22.472], [8.491, 0.956, 22.673], [0.528, 7.852, 20.257], [8.488, 7.954, 22.67], [4.707, 0.95, 24.056], [6.065, 0.835, 20.313], [9.957, 4.452, 24.068], [3.237, 7.946, 22.663], [9.964, 9.779, 20.431], [4.515, 8.039, 18.615], [0.717, 0.962, 22.474], [1.549, 4.861, 18.523], [1.896, 6.118, 20.78], [4.709, 4.448, 24.061], [8.982, 2.325, 18.152], [5.355, 7.616, 16.443], [5.997, 2.702, 24.436], [9.519, 4.725, 17.992], [0.713, 4.45, 22.485], [9.957, 7.953, 24.056], [8.272, 6.243, 18.876], [0.625, 4.421, 20.377], [3.558, 2.696, 24.49], [4.624, 6.336, 20.52], [4.857, 0.682, 18.675], [0.749, 9.704, 24.419], [0.774, 5.133, 15.927], [2.126, 9.7, 22.951], [0.715, 7.948, 22.474], [3.241, 0.953, 22.665], [3.558, 9.698, 24.477], [9.848, 6.034, 20.337], [8.587, 9.631, 19.036], [5.839, 4.579, 20.356], [7.17, 6.23, 20.752], [8.808, 6.208, 24.489], [9.961, 0.954, 24.059], [5.968, 0.96, 22.476], [2.121, 2.7, 22.964], [3.09, 3.448, 16.145], [5.997, 9.701, 24.423], [5.814, 9.565, 16.654], [7.373, 6.202, 22.961], [0.722, 1.03, 20.375], [8.489, 4.453, 22.682], [1.227, 1.69, 14.722], [3.559, 6.203, 24.487], [3.224, 9.679, 19.165], [7.376, 9.704, 22.96], [1.811, 2.739, 20.885], [9.693, 7.903, 18.66], [5.785, 8.015, 20.346], [6.605, 2.72, 20.811], [4.706, 7.947, 24.051], [2.121, 6.197, 22.964], [8.81, 9.703, 24.488], [3.306, 6.211, 19.001], [0.748, 6.204, 24.435], [7.373, 2.704, 22.966], [1.938, 9.668, 20.835], [6.927, 4.632, 18.704], [4.657, 9.707, 20.645], [4.231, 4.21, 19.2], [7.18, 1.876, 14.192], [2.005, 7.925, 18.869], [7.239, 9.722, 20.803], [9.771, 0.447, 17.873], [8.809, 2.702, 24.495], [5.997, 6.201, 24.428], [0.749, 2.7, 24.438], [3.238, 4.449, 22.678], [9.78, 7.132, 14.522], [5.871, 3.713, 12.16], [1.468, 7.262, 14.956], [3.316, 10.254, 16.992], [7.978, 2.752, 16.547], [8.351, 10.375, 11.791], [6.255, 4.298, 15.383], [10.258, 8.391, 11.2], [8.051, 6.212, 14.895], [1.775, 10.528, 13.378], [7.199, 8.077, 18.915], [7.303, 6.668, 16.838], [7.578, 0.996, 18.959], [7.701, 2.615, 12.325], [1.168, 9.393, 15.228], [4.936, 3.759, 17.088], [1.229, 0.665, 16.682], [2.134, 3.586, 14.321], [9.929, 2.672, 19.971], [6.183, 7.306, 14.527], [1.888, 0.728, 18.844], [4.562, 7.819, 13.009], [8.417, 4.038, 14.106]]}, "notes_on_the_results": {"known_limit": "Where our DFT code holds a lanthanide's 4f shell in the core, it uses pslibrary's PAW files with an added f projector. That projector was set by agreement with VASP, so a repeat in VASP isn't wholly independent. "}, "run_times": ["melt and quench of 2 cells with the learned potential PET-MAD, 64 runs (167 atoms): 2,269 to 6,037 s each on 4 vCPUs (AMD EPYC, Intel Xeon).", "r²SCAN relaxation in our DFT code, 127 runs (167 atoms): 453 to 4,989 s each on 16 vCPUs (AMD EPYC, Intel Xeon).", "HSE06 single point in our DFT code, 4 runs (167 atoms): 740 to 1,771 s each on 16 vCPUs (Intel Xeon).", "r²SCAN relaxation in our DFT code, with no result as it passed its time limit: 21,604 s on 16 vCPUs (Intel Xeon)."]}